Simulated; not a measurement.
{"material": "amorphous In₇₀Mg₂₀Sn₁₀ oxide", "nominal_atomic_percent": {"In": 28.57, "Mg": 8.16, "O": 59.18, "Sn": 4.08}, "how_its_cells_were_made": "The learned potential PET-MAD-S 1.6 cooled 6 melts of about 98 atoms (starting temperature 3400 to 3700 K) at 74 to 240 K/ps, with its pressure corrected to DFT's, to 45% of their starting temperature, and then to 300 K in a few ps. VASP, in r²SCAN+rVV10 without spin, then relaxed each glass's atoms and volume at 0 K. Springs kept the hot anions from pairing. So fast a quench leaves more disorder than a real glass has, and the composition may really crystallise or unmix.", "cell": "Number 3 of 6. One cell's values scatter about the glass's.", "atoms_in_the_cell": {"In": 28, "Mg": 8, "O": 58, "Sn": 4}, "structure": {"method": "A learned potential's quench, last relaxed in r²SCAN+rVV10 by our DFT code.", "cubic_cell_side_angstrom": 10.97, "positions_angstrom": {"In": [[3.45, 8.65, 2.08], [10.66, 8.19, 3.98], [5.92, 2.28, 3.58], [2.52, 1.26, 8.78], [6.07, 8.48, 4.82], [8.89, 2.37, 1.46], [5.07, 0.5, 6.14], [1.28, 3.13, 0.22], [0.67, 3.31, 3.51], [10.14, 5.12, 8.7], [3.24, 3.25, 6.25], [3.03, 1.07, 3.23], [5.13, 9.79, 9.66], [7.1, 1.47, 9.24], [1.77, 6.82, 9.9], [7.82, 7.72, 1.88], [10.75, 8.53, 7.96], [8.41, 10.63, 4.04], [6.72, 4.68, 1.56], [1.21, 6.16, 5.85], [4.81, 6.83, 7.58], [10.32, 1.6, 8.73], [6.28, 10.55, 1.51], [9.32, 5.24, 3.62], [7.6, 7.25, 9.63], [0.53, 0.19, 5.62], [8.22, 10.12, 7.19], [9.13, 10.44, 10.88]], "Mg": [[4.78, 6.74, 0.34], [8.36, 7.0, 6.28], [6.16, 5.26, 4.65], [8.45, 2.31, 5.67], [1.65, 6.46, 2.09], [3.82, 4.47, 2.0], [10.18, 5.79, 0.88], [0.3, 0.3, 2.35]], "O": [[10.45, 10.17, 3.78], [1.17, 8.75, 9.36], [7.42, 6.15, 3.42], [6.91, 0.97, 4.92], [8.72, 8.1, 7.89], [3.58, 6.41, 1.9], [0.94, 1.37, 7.34], [6.96, 9.22, 3.03], [1.05, 1.37, 3.95], [4.24, 4.68, 7.38], [9.36, 0.49, 5.91], [5.9, 8.19, 8.74], [8.06, 8.95, 5.42], [9.79, 7.26, 2.27], [5.31, 4.29, 3.23], [1.67, 7.55, 4.04], [10.08, 6.6, 5.23], [1.09, 5.39, 0.29], [9.52, 3.24, 4.23], [2.63, 10.7, 5.06], [6.74, 6.53, 0.58], [4.18, 2.08, 4.8], [8.84, 1.51, 10.42], [3.01, 7.17, 6.51], [10.81, 10.03, 0.88], [8.71, 5.28, 7.24], [9.68, 10.49, 8.72], [4.97, 8.86, 0.68], [6.88, 2.61, 1.76], [0.64, 6.41, 7.95], [5.96, 3.09, 8.88], [0.34, 5.22, 2.88], [6.34, 5.62, 8.75], [3.77, 6.35, 9.56], [1.67, 4.21, 5.35], [4.76, 9.4, 6.26], [4.92, 4.57, 0.36], [7.78, 8.95, 0.09], [6.27, 6.71, 5.97], [3.96, 1.67, 7.42], [8.85, 4.51, 1.53], [8.37, 0.3, 1.99], [6.47, 0.05, 7.82], [9.45, 6.41, 10.14], [2.5, 3.03, 2.13], [2.87, 3.16, 9.73], [8.41, 2.51, 7.76], [10.85, 3.44, 9.54], [4.23, 8.4, 3.91], [10.92, 2.21, 1.64], [0.7, 9.04, 6.15], [3.22, 10.48, 9.72], [4.97, 0.56, 2.74], [1.03, 0.99, 10.24], [6.84, 3.7, 5.67], [1.91, 8.1, 0.75], [6.06, 0.37, 10.61], [2.28, 10.55, 1.87]], "Sn": [[4.46, 4.33, 9.41], [7.1, 4.16, 7.57], [2.88, 8.79, 5.37], [1.59, 10.02, 10.91]]}}, "density": {"method": "The volume that VASP's r²SCAN+rVV10 gave after the learned potential's quench.", "known_error": "It was 4% from the measured density (root mean square) in 45 oxide glasses and dense films.", "g_per_cm3": 6.05}, "thermal_conductivity": {"method": "Calculated by the harmonic theory of Allen and Feldman, in r²SCAN+rVV10 without spin, by our plane-wave PAW DFT code. That relaxed the cell's atoms again at its volume, to 0.003 eV/Å, and found its force constants by perturbation theory, at 500 eV and Γ. They were interpolated to 4×4×4 wavevectors, with the long-ranged forces of the Born charges. A mode's diffusivity sums its couplings to the others by the heat flux, and we gave that sum's delta function a Gaussian's standard deviation of 1.1 meV, which is four spacings of the lower half of the modes. The modes have Bose–Einstein statistics, and the structure is frozen at every temperature. Anharmonicity, the long free paths of sound waves, any electrons' heat and a film's interfaces are left out.", "known_error": "It usually reads low, and it failed its check on films. For about 55 bulk oxide glasses at room temperature, it gave a median 0.8 of the measured value, and 0.65 to 1.1 for eight in ten. About a quarter of those were measured as diffusivities, which we multiplied by our own heat capacities. For 19 oxide and nitride films the median was 0.8 too, but that range was 0.5 to 1.6, and it predicted the changes between one laboratory's films no better than assuming none. In–Zn and In–Ga–Zn oxides read 0.45 to 0.75, and no oxide of Hf or Zr could be checked. Other temperatures are nearly unchecked, and the cold values can be much lower still, as Si₃N₄'s was at 100 K.", "cautions": ["Some of these results are doubtful; see the notes after them."], "at_300_k_w_per_m_k": 0.72, "along_x_y_and_z_at_300_k_w_per_m_k": [0.751, 0.721, 0.687], "by_temperature_w_per_m_k": {"100 K": 0.402, "150 K": 0.529, "200 K": 0.617, "250 K": 0.678, "300 K": 0.72, "400 K": 0.77, "500 K": 0.798, "600 K": 0.814}, "notes_on_the_results": {"cautions": ["In this cell, the Bragg reflections are near or over our limit for a glass, so there may be some crystalline order."]}}, "dielectric_response": {"method": "Perturbation theory in r²SCAN+rVV10 by our DFT code, on a shifted 2×2×2 mesh, with the ions' part from the harmonic modes at Γ. One soft mode can dominate that part in a cell.", "known_error": "These weren't themselves checked against measurements. In 356 oxide cells both constants were a median 2% above those of a method in VASP, whose static constant erred by about 25% against measured oxides. That one was 1.6 to 1.8 times too high for five of nine films with much La or Zr, and only 0.4 to 0.6 of the four highest measured constants, those of Nb₂O₅, SrTa₂O₆, LaLuO₃ and a bismuth borate.", "electronic_dielectric_constant": 4.11, "static_dielectric_constant": 14.3, "mean_born_charges_e": {"In": 3.18, "Mg": 2.03, "O": -2.09, "Sn": 3.93}}, "notes_on_the_results": {"remarks": ["3 of the 6 melts showed Bragg peaks at first, and ended amorphous only when cooled again, faster."]}, "run_times": ["r²SCAN+rVV10 relaxation, perturbation theory with a field and Allen–Feldman sums in our DFT code (98 atoms): 578 s on 16 vCPUs (AMD EPYC)."]}